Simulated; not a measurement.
{"formula": "BaAsH", "space_group": "P2_1/m", "property": "band gap", "method": {"name": "HSE06, without phonons or spin–orbit coupling, but for the values that name the coupling", "program": "dft", "known_error": "In our tests on 150 semiconductors to which it gave 1 to 4 eV, HSE06 missed the measured gap by 0.3 eV on average, and was up to about 1 eV too narrow in ionic ones."}, "notes": ["HSE06's band edges were sought on its k-mesh, at points where the ground state's bands lie at or near their edges, and where its own levels pointed to a narrower gap. So a place that symmetry doesn't fix is usually taken from those bands, and is only rough.", "The change that spin–orbit coupling makes to the gap is from HSE06 made self-consistent with it.", "In our tests on 16 gaps under 4 eV, HSE06 with the coupling was 0.2 eV narrower than measured on average, and it can be 1 eV narrower in an ionic crystal.", "Coordinates of k are in the reciprocal axes of the conventional cell."], "values": {"band_gap_eV": 1.14, "gap_type": "indirect", "valence_top_at": "Γ", "conduction_bottom_at": "near k = (0.5, 0.44, 0)", "least_direct_gap_eV": 1.26, "least_direct_gap_at": "Γ", "band_gap_with_spin_orbit_eV": 1.02, "least_direct_gap_with_spin_orbit_eV": 1.14}, "structure": {"cell": {"a": 4.606, "b": 5.006, "c": 6.798, "beta": 97.1}, "sites": [["Ba", "2e", 0.2441, 0.25, 0.2532], ["As", "2e", 0.2596, 0.25, 0.7573], ["H", "2e", 0.9719, 0.25, 0.6142]], "relaxed_in": "r²SCAN+rVV10", "starting_structure": "a calculated one from the Alexandria database"}, "ground_state": {"method": "r²SCAN+rVV10", "program": "dft", "energy_above_hull_meV_per_atom": 0, "band_gap_eV": 0.76, "magnetic_order": "none"}, "run_times": {"this_property": ["HSE06 single point with band energies, 2 runs (6 atoms, bands at 4 k-points): 13 s (96 k-points) and 22 s (72 k-points) on 16 vCPUs (Intel Xeon).", "r²SCAN+SOC single point with band energies (6 atoms, 80 k-points, with a search for the band edges over many further k-points): 9 s on 16 vCPUs (Intel Xeon).", "HSE06+SOC single point with band energies (6 atoms, 72 k-points, bands at 1 k-point): 69 s on 16 vCPUs (Intel Xeon).", "r²SCAN single point, 2 runs (6 atoms): 4 s (60 k-points) and 7 s (240 k-points) on 4 vCPUs (Intel Xeon).", "r²SCAN single point with band energies (6 atoms, 144 k-points, bands at 252 k-points): 7 s on 16 vCPUs (Intel Xeon).", "r²SCAN single point with band energies, 2 runs (6 atoms, 144 k-points): 9 s (bands at 31 k-points) and 12 s (bands at 17 k-points) on 4 vCPUs (Intel Xeon).", "Together these used 34 vCPU-minutes."]}}